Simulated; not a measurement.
{"formula": "UTa2OS6Cl6", "space_group": "P-1", "property": "Bader charges", "method": {"name": "r²SCAN+rVV10, with Bader's analysis of the density", "program": "our DFT code", "known_error": "In our tests on over 100 crystals, our DFT code's and VASP's mean charges of an element differed by 0.01 e in the median, and by about 0.3 e at most, in perchlorates, where our DFT code's match a calculation with all the electrons."}, "notes": ["Sites are numbered by element in the order of the structure's list, and are given only where an element's atoms differ by 0.05 e or more.", "A Bader charge is not an oxidation state: in a salt it's usually smaller, and in an alloy it also counts how the atoms share the space.", "Our own script averages the atoms' charges, and gives any maximum of the density on a bond between two like atoms of a non-metal or metalloid to those atoms.", "The values leave out spin–orbit coupling.", "The remaining notes are on the crystal's structure and ground state.", "A partly filled 5f shell has several states in r²SCAN, and a calculation can end in one that is up to 0.1 eV per atom above the lowest, with another gap and another ranking of the magnetic orders.", "The ground state's moments on uranium are the spins alone, without the orbital moments that spin–orbit coupling brings. The real moments on uranium, and their order, may be quite different, or they may vanish.", "r²SCAN puts the filled 5f levels of uranium too high and the empty ones too low, so the real gap may be much wider than r²SCAN's, as it was by 1.5 to 2 eV in our tests of three dioxides.", "With spin–orbit coupling a gap in r²SCAN+rVV10 is usually too narrow, so it needn't be nearer the real one than the gap without.", "r²SCAN+rVV10 can choose the wrong magnetic order, or give one to a crystal that really has none."], "caution": "The crystal's structure or ground state is in some doubt; see the notes after the results.", "structure": {"cell": {"a": 6.867, "b": 9.445, "c": 12.601, "alpha": 85.01, "beta": 82.67, "gamma": 89.18}, "sites": [["U", "2i", 0.2328, 0.4077, 0.0968], ["Ta", "2i", 0.218, 0.0523, 0.224], ["Ta", "2i", 0.3511, 0.3069, 0.3638], ["O", "2i", 0.348, 0.2415, 0.2179], ["S", "2i", 0.0513, 0.8096, 0.8502], ["S", "2i", 0.0728, 0.1325, 0.4039], ["S", "2i", 0.103, 0.4782, 0.3127], ["S", "2i", 0.1703, 0.1197, 0.0382], ["S", "2i", 0.3445, 0.0356, 0.4083], ["S", "2i", 0.391, 0.544, 0.2676], ["Cl", "2i", 0.0267, 0.8512, 0.2631], ["Cl", "2i", 0.1152, 0.4274, 0.8959], ["Cl", "2i", 0.3084, 0.3497, 0.5424], ["Cl", "2i", 0.3025, 0.7007, 0.6462], ["Cl", "2i", 0.4027, 0.6608, 0.0026], ["Cl", "2i", 0.4915, 0.0623, 0.8386]], "relaxed_in": "r²SCAN+rVV10", "starting_structure": "a calculated one from the Materials Project"}, "values": {"mean_charges_e": {"U": 2.32, "Ta": 2.42, "O": -1.23, "S": -0.4, "Cl": -0.59}, "charges_of_unlike_sites_e": {"Cl1": -0.56, "Cl2": -0.64, "Cl3": -0.55, "Cl4": -0.59, "Cl5": -0.64, "Cl6": -0.57}, "mean_basin_volumes_Å3": {"U": 18.0, "Ta": 10.9, "O": 12.1, "S": 25.8, "Cl": 31.0}}, "ground_state": {"method": "r²SCAN+rVV10", "program": "our DFT code", "energy_above_hull_meV_per_atom": 1, "magnetic_order": "ferromagnetic", "kind_of_order_is_decided_in_this_method": false}, "notes_on_the_results": {"notes": ["The basins leave out 3% of the cell, where the density is under 0.001 electrons per bohr³.", "The remaining notes are on the crystal's structure and ground state.", "The magnetic order is undecided, since the lowest states are too close to rank with confidence."]}, "run_times": {"this_property": ["Our DFT code, r²SCAN+rVV10 single point with Bader charges (32 atoms, 60 k-points, spin-polarised): 5.0 min on 16 vCPUs (AMD EPYC)."]}}